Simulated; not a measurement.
{"formula": "Sr3SiO", "space_group": "Pnma", "property": "relaxed structure and formation energy", "method": {"name": "r²SCAN+rVV10", "program": "dft", "known_error": "On compounds with a large volume per atom in our tests, it missed measured formation enthalpies by 0.06 eV per atom and volumes by 1.7% on average."}, "notes": ["A learned potential took the relaxation's first steps, and DFT finished it. No distortion of lower symmetry was looked for, except any that an order of spins or orbitals brings, so the crystal may be unstable against one.", "The hull is built from a list of measured and predicted phases of these elements, in the same method. Most of those were relaxed by a learned potential and then loosely by DFT, which in a few left the potential's cell as it was.", "A label such as Sr1 counts that element's sites, in the structure's order."], "caution": "Some of these results are doubtful; see the notes after them.", "values": {"formation_energy_eV_per_atom": -1.528, "energy_above_hull_meV_per_atom": 0, "cohesive_energy_eV_per_atom": 4.23, "band_gap_eV": 0.48, "gap_is_direct": true, "least_direct_gap_eV": 0.48, "density_g_per_cm3": 4.03, "volume_Å3_per_atom": 25.32, "magnetic_order": "none", "dimensions_of_bonding": 3, "is_polar": false, "nearest_neighbours_Å": {"Sr–O": 2.54, "Sr–Si": 3.19}, "neighbours": {"Sr1": "2 O at 2.54 Å (162° apart), 4 Si at 3.19 to 3.92 Å and 8 Sr (6 at 3.59 and 2 at 3.60 Å)", "Sr2": "2 O at 2.54 Å (162° apart) and 3 Si (1 at 3.21, 1 at 3.47 and 1 at 3.54 Å) [1 more Si at 4.03 Å]", "Si": "12 Sr at 3.19 to 4.03 Å", "O": "6 Sr at 2.54 Å [OSr₆ octahedron]"}, "shortest_distances_of_other_pairs_Å": {"Sr–Sr": 3.57}, "lowest_mixture_of_other_formulas": [{"formula": "Sr2Si", "space_group": "Pnma", "share_of_atoms": 0.6, "formation_energy_eV_per_atom": -0.48, "structure_is_from": "the Materials Project"}, {"formula": "SrO", "space_group": "Fm-3m", "share_of_atoms": 0.4, "formation_energy_eV_per_atom": -3.043, "structure_is_from": "the Materials Project"}], "energy_above_that_mixture_meV_per_atom": -24}, "measured": ["Measured at an unlisted temperature: a = 7.116 Å, b = 10.074 Å and c = 7.125 Å (Velden and Jansen, Zeitschrift für anorganische und allgemeine Chemie 630, 234, 2004; COD 1535969). The relaxed volume is 0.8% smaller. In the measured cell, the relaxed fractional coordinates put every atom within 0.06 Å of its measured place.", "The measured optical gap is 0.84 eV, from a Tauc plot for a direct gap, at room temperature, by diffuse reflectance, on a pressed powder, taken here to be of the form with space group Pnma (Ohashi et al., 2020).", "Measured: volume 25.54 Å³/atom (diffraction)."], "structure": {"cell": {"a": 7.099, "b": 10.044, "c": 7.103}, "sites": [["Sr", "4c", 0.0069, 0.25, 0.0559], ["Sr", "8d", 0.2235, 0.0289, 0.7233], ["Si", "4c", 0.4811, 0.25, -0.004], ["O", "4a", 0, 0, 0]], "relaxed_in": "r²SCAN+rVV10", "before_relaxation": {"source": "a measured one from the Crystallography Open Database", "space_group": "Pnma", "cell": {"a": 7.116, "b": 10.074, "c": 7.125}, "sites": [["Sr", "4c", 0.0062, 0.25, 0.0577], ["Sr", "8d", 0.2255, 0.028, 0.7255], ["Si", "4c", 0.483, 0.25, 0.003], ["O", "4a", 0, 0, 0]]}}, "notes_on_the_results": {"notes": ["With a gap as narrow as this crystal's, r²SCAN+rVV10 can put the wrong valley lowest, as it does in Ge.", "The formation energy is relative to fcc Sr (ferromagnetic in r²SCAN+rVV10, unlike the real metal; the moments lower it by about 8 meV per atom), diamond Si and O₂ molecules.", "Another structure of this formula, one built by analogy with a form of Ca₃SiO, in space group Imma, lies 2 meV per atom above the crystal, which counts as a tie, and has nearly the same volume.", "The relaxed crystal is itself among the listed phases, one from the Materials Project, and the Materials Project or the COD lists a sample in its space group.", "No moments survive from a start with parallel spins.", "The band gap is direct, at Γ.", "In r²SCAN+rVV10, a gap as narrow as this crystal's is often half the real one, or less."]}, "run_times": {"relaxation_and_ground_state": ["r²SCAN+rVV10 single point (20 atoms, 24 k-points, spin-polarised): 61 s on 4 vCPUs (AMD EPYC).", "r²SCAN+rVV10 single point (20 atoms, 72 k-points): 14 s on 16 vCPUs (AMD EPYC).", "r²SCAN+rVV10 relaxation (20 atoms, 36 k-points, 7 steps): 93 s on 16 vCPUs (AMD EPYC).", "r²SCAN+rVV10 single point with band energies, 2 runs (20 atoms, 54 k-points): 16 s (bands at 74 k-points) and 18 s (bands at 5 k-points) on 16 vCPUs (AMD EPYC).", "Together these used 42 vCPU-minutes."]}}